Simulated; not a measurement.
{"formula": "ZrTi3Si4", "space_group": "Pm", "property": "band gap", "method": {"name": "HSE06, without phonons or spin–orbit coupling", "program": "dft", "known_error": "In our tests HSE06 closed several narrow gaps, of up to 0.3 eV, and an optical one of 0.75 eV. A zero can also be false where the real crystal has a lower symmetry."}, "values": {"band_gap_eV": 0.0}, "structure": {"cell": {"a": 5.083, "b": 3.675, "c": 6.65, "beta": 90.65}, "sites": [["Zr", "1a", 0, 0, 0], ["Ti", "1a", 0.2439, 0, 0.499], ["Ti", "1b", 0.4964, 0.5, 0.1486], ["Ti", "1b", 0.7426, 0.5, 0.6462], ["Si", "1a", 0.5124, 0, 0.8619], ["Si", "1a", 0.722, 0, 0.372], ["Si", "1b", 0.0134, 0.5, 0.2929], ["Si", "1b", 0.2332, 0.5, 0.7679]], "relaxed_in": "r²SCAN", "starting_structure": "a calculated one from the Open Quantum Materials Database"}, "ground_state": {"method": "r²SCAN", "program": "dft", "energy_above_hull_meV_per_atom": 26, "band_gap_eV": 0.0, "magnetic_order": "none"}, "notes_on_the_results": {"notes": ["The valence and conduction bands overlap, by at least 0.52 eV."]}, "run_times": {"this_property": ["HSE06 single point with band energies (8 atoms, 128 k-points, bands at 11 k-points): 26 s on 16 vCPUs (AMD EPYC)."]}}